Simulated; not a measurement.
{"material": "amorphous Si₈₃Zn₁₇ oxide", "nominal_atomic_percent": {"O": 64.66, "Si": 29.33, "Zn": 6.01}, "how_its_cells_were_made": "The learned potential PET-MAD-S 1.6 cooled 6 melts of about 99 atoms (starting temperature 4100 to 4400 K) at 91 to 98 K/ps, with its pressure corrected to DFT's, to 45% of their starting temperature, and then to 300 K in a few ps. VASP, in r²SCAN+rVV10 without spin, then relaxed each glass's atoms and volume at 0 K. Springs kept the hot anions from pairing. So fast a quench leaves more disorder than a real glass has, and the composition may really crystallise or unmix.", "cell": "Number 3 of 6. One cell's values scatter about the glass's.", "atoms_in_the_cell": {"O": 64, "Si": 29, "Zn": 6}, "structure": {"method": "A learned potential's quench, last relaxed in r²SCAN+rVV10 by our DFT code.", "cubic_cell_side_angstrom": 11.342, "positions_angstrom": {"O": [[11.33, 1.37, 6.98], [4.57, 4.72, 2.7], [8.4, 8.81, 10.17], [2.15, 8.51, 3.43], [2.46, 2.72, 4.9], [1.8, 9.71, 6.39], [10.2, 7.24, 8.72], [1.18, 3.22, 8.46], [6.62, 4.37, 4.31], [9.08, 10.32, 3.2], [6.6, 3.18, 1.95], [4.83, 2.39, 3.77], [11.16, 4.39, 3.47], [11.26, 6.95, 3.35], [9.47, 3.6, 8.47], [2.13, 0.77, 8.34], [7.58, 6.22, 6.03], [4.41, 9.09, 10.95], [9.76, 5.8, 1.54], [8.51, 3.32, 0.13], [3.45, 6.92, 1.81], [2.81, 9.06, 8.78], [4.5, 2.01, 7.96], [2.39, 5.17, 9.64], [4.89, 4.37, 9.08], [4.3, 9.8, 4.83], [0.36, 8.86, 1.52], [6.71, 11.26, 3.37], [4.33, 9.34, 2.22], [4.06, 10.77, 7.27], [8.17, 1.02, 1.5], [9.8, 10.95, 5.66], [8.17, 6.17, 9.85], [9.27, 11.18, 10.7], [10.21, 10.72, 8.26], [7.65, 9.92, 1.11], [1.91, 2.95, 10.99], [4.03, 8.13, 6.72], [2.4, 10.37, 0.74], [4.93, 0.11, 0.77], [4.17, 0.17, 9.75], [5.79, 2.11, 10.27], [4.53, 7.39, 4.14], [9.0, 5.62, 4.05], [7.88, 8.06, 7.78], [2.01, 8.05, 10.94], [8.73, 1.41, 7.26], [9.09, 3.08, 2.7], [6.74, 10.98, 10.21], [4.19, 6.92, 9.62], [11.18, 4.47, 10.3], [8.52, 3.77, 6.0], [10.93, 1.74, 3.99], [2.09, 4.73, 1.55], [6.89, 3.09, 8.02], [4.3, 5.06, 0.15], [2.73, 2.34, 2.15], [8.99, 8.49, 5.29], [0.15, 2.73, 1.54], [11.17, 1.27, 9.65], [3.12, 0.4, 3.72], [0.31, 10.08, 10.48], [6.45, 8.52, 5.62], [11.25, 9.42, 4.13]], "Si": [[1.33, 4.01, 9.9], [3.74, 0.62, 8.28], [9.94, 0.39, 7.01], [0.83, 1.67, 8.38], [7.86, 10.98, 2.35], [0.54, 8.38, 3.06], [5.53, 2.91, 8.85], [5.47, 0.55, 10.62], [3.65, 8.03, 2.94], [8.38, 3.01, 7.42], [4.0, 10.1, 0.81], [10.26, 5.69, 3.04], [9.71, 9.76, 4.57], [8.67, 7.57, 9.13], [3.6, 5.33, 1.58], [10.68, 2.92, 2.96], [3.12, 9.39, 7.23], [10.58, 11.03, 9.81], [1.69, 3.17, 1.26], [7.98, 10.18, 10.89], [3.36, 8.24, 10.04], [1.23, 9.33, 0.25], [3.23, 2.02, 3.68], [7.93, 4.97, 5.06], [4.89, 8.42, 5.37], [8.07, 2.62, 1.54], [7.79, 7.82, 6.19], [3.97, 5.36, 9.94], [5.69, 3.66, 3.2]], "Zn": [[10.09, 5.4, 8.87], [8.72, 5.41, 0.12], [4.97, 11.12, 3.64], [2.34, 10.33, 4.74], [9.93, 2.9, 10.3], [0.81, 2.11, 5.29]]}}, "density": {"method": "The volume that VASP's r²SCAN+rVV10 gave after the learned potential's quench.", "known_error": "It was 4% from the measured density (root mean square) in 45 oxide glasses and dense films.", "g_per_cm3": 2.54}, "thermal_conductivity": {"method": "Calculated by the harmonic theory of Allen and Feldman, in r²SCAN+rVV10 without spin, by our plane-wave PAW DFT code. That relaxed the cell's atoms again at its volume, to 0.003 eV/Å, and found its force constants by perturbation theory, at 500 eV and Γ. They were interpolated to 4×4×4 wavevectors, with the long-ranged forces of the Born charges. A mode's diffusivity sums its couplings to the others by the heat flux, and we gave that sum's delta function a Gaussian's standard deviation of 1.5 meV, which is four spacings of the lower half of the modes. The modes have Bose–Einstein statistics, and the structure is frozen at every temperature. Anharmonicity, the long free paths of sound waves, any electrons' heat and a film's interfaces are left out.", "known_error": "It usually reads low, and it failed its check on films. For about 55 bulk oxide glasses at room temperature, it gave a median 0.8 of the measured value, and 0.65 to 1.1 for eight in ten. About a quarter of those were measured as diffusivities, which we multiplied by our own heat capacities. For 19 oxide and nitride films the median was 0.8 too, but that range was 0.5 to 1.6, and it predicted the changes between one laboratory's films no better than assuming none. In–Zn and In–Ga–Zn oxides read 0.45 to 0.75, and no oxide of Hf or Zr could be checked. Other temperatures are nearly unchecked, and the cold values can be much lower still, as Si₃N₄'s was at 100 K.", "at_300_k_w_per_m_k": 0.827, "along_x_y_and_z_at_300_k_w_per_m_k": [0.881, 0.834, 0.764], "by_temperature_w_per_m_k": {"100 K": 0.421, "150 K": 0.578, "200 K": 0.687, "250 K": 0.767, "300 K": 0.827, "400 K": 0.91, "500 K": 0.962, "600 K": 0.997}}, "dielectric_response": {"method": "Perturbation theory in r²SCAN+rVV10 by our DFT code, on a shifted 2×2×2 mesh, with the ions' part from the harmonic modes at Γ. One soft mode can dominate that part in a cell.", "known_error": "These weren't themselves checked against measurements. In 356 oxide cells both constants were a median 2% above those of a method in VASP, whose static constant erred by about 25% against measured oxides. That one was 1.6 to 1.8 times too high for five of nine films with much La or Zr, and only 0.4 to 0.6 of the four highest measured constants, those of Nb₂O₅, SrTa₂O₆, LaLuO₃ and a bismuth borate.", "electronic_dielectric_constant": 2.27, "static_dielectric_constant": 4.73, "mean_born_charges_e": {"O": -1.64, "Si": 3.23, "Zn": 1.85}}, "run_times": ["r²SCAN+rVV10 relaxation, perturbation theory with a field and Allen–Feldman sums in our DFT code (99 atoms): 441 s on 16 vCPUs (AMD EPYC)."]}